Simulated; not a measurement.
{"formula": "Ag2Au3Zn8", "space_group": "C2/m", "property": "optical response and colour of a metal", "method": {"name": "r²SCAN", "program": "dft", "known_error": "In our tests on 21 metals, its reflectance near 633 nm missed the measured one by 4 percentage points in the median, but by 19 to 28 in copper, TiN and AuAl₂, and in an earlier test by 38 in VN."}, "notes": ["The spectrum is that of independent particles, without local fields or spin–orbit coupling. The free electrons' damping isn't calculated, but taken as 0.1 eV. The transitions between bands are smeared by 0.1 eV, and their lifetimes, which would smooth peaks and dips, are left out.", "A reflectance is a flat surface's at normal incidence, and the colour is that of its mirror reflection in daylight. They and ε are means over polarisations. The film is free-standing and has that mean ε, and the sunlight is AM1.5G. The sphere is far smaller than the wavelength, and a value for a range is a mean over photon energy.", "r²SCAN puts the filled d bands of Au too high, so any transitions from them begin too low, in a true metal by some tenths of an eV.", "The lowest plasmon is taken as the first energy at which ε₁ rises through zero with an ε₂ under 2, or under 5 if that zero is sharp. The strongest peak of energy loss can lie far higher. Over 8 eV ε₁ often grazes zero, so the plasmon can be many eV wide, and another zero could have counted. Its energy hasn't been tested against measurement."], "structure": {"cell": {"a": 10.288, "b": 9.076, "c": 4.66, "beta": 106.77}, "sites": [["Ag", "4i", 0.2947, 0, 0.1375], ["Au", "2a", 0, 0, 0], ["Au", "4h", 0, 0.2562, 0.5], ["Zn", "4i", 0.1478, 0, 0.5672], ["Zn", "4i", 0.4241, 0, 0.7144], ["Zn", "8j", 0.1461, 0.2472, 0.1068]], "relaxed_in": "r²SCAN", "starting_structure": "a calculated one from the Alexandria database"}, "values": {"unscreened_plasma_energy_of_free_electrons_eV": 7.04, "least_unscreened_plasma_energy_over_polarisations_eV": 5.89, "polarisation_of_plasmon_and_onset": "in the direction in which the crystal conducts best", "lowest_plasmon_eV": 10.96, "interband_onset_eV": null, "reflectance_percent": {"450 nm": 70, "550 nm": 71, "633 nm": 78, "650 nm": 79}, "permittivity_at_633_nm": {"ε1": -22, "ε2": 17}, "interband_ε2": {"0.5 eV": 100, "0.75 eV": 60, "1 eV": 39, "1.25 eV": 33, "1.5 eV": 29, "2 eV": 16, "3 eV": 9.9, "5 eV": 3.2}, "plasmonic_quality_−ε1/ε2_at_633_nm": 1.3, "colour_CIELAB": {"L*": 88, "a*": 3, "b*": 2, "C*": 4}, "sunlight_absorbed_by_an_opaque_piece_percent": 21, "daylight_through_a_10_nm_film_percent": 23, "width_of_hyperbolic_range_eV": 0.0, "absorption_of_a_small_sphere_in_water_um2_per_um3": {"400 to 700 nm": 13, "700 to 1350 nm": 2.2}, "mean_interband_ε2_from_800_to_2500_nm": 47}, "ground_state": {"method": "r²SCAN", "program": "dft", "energy_above_hull_meV_per_atom": 80, "magnetic_order": "none"}, "notes_on_the_results": {"notes": ["The free electrons' plasma energy is 7.04 eV (7.9 at 20° from c, 7.2 along b and 5.9 at 36° from a). The plasmon is given for light polarised in the direction in which the crystal conducts best. With the transitions between bands, the lowest plasmon lies at 10.96 eV, where that polarisation's ε₁ rises through zero and ε₂, with the free electrons' part, is 1.6.", "For light polarised in the direction in which the crystal conducts best, the ε₂ of the transitions between bands is already over 1 at 0.3 eV, the lowest energy that is looked at, so no onset is given. A clear window, in which it stays under 1 just above the plasmon, is looked for only where the plasmon lies under 5 eV.", "At 633 nm, depending on the polarisation, the reflectance runs from 76 to 81%, a contrast of 5 points.", "The absorption of a small sphere of it in water has no strong, clear peak between 0.5 and 5 eV, but rises to 154 μm² per μm³ by 5 eV. The sphere's plasmon needs ε₁ near −3.5 and a small ε₂."]}, "run_times": {"this_property": ["r²SCAN single point with independent-particle optics (13 atoms, 320 k-points, 161 bands, k·p interpolation between the k-points): 98 s on 16 vCPUs (Intel Xeon)."]}}